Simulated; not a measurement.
{"formula": "HfTe2", "space_group": "P-3m1", "property": "sound speeds, the Debye temperature, and rough estimates of the thermal conductivity", "method": {"name": "Christoffel's equation for sound, starting from the crystal as relaxed in AM05", "program": "VASP 6.6.1", "run_in": "AM05", "by_quantity": ["Debye temperature, longitudinal speed of sound, transverse speed of sound: AM05, from the elastic constants"], "in_general": "The elastic constants, from strained cells in the ground state's own method, give the speeds and the Debye temperature. Cahill's model gives the conductivity of a glass, and Slack's formula a rough one for the crystal, with no scattering calculated and the anharmonicity guessed from Poisson's ratio. In our test on 51 measured crystals, with r²SCAN's elastic constants, Slack's was typically off by a factor of 2.6, either way. The ground state's own program gives the stresses. Our own scripts fit the elastic constants to them, and apply the published formulas.", "caveats": ["AM05 has no long-range dispersion forces, so any speed that rests on contacts between neutral layers, chains or molecules is unsure."]}, "notes": ["AM05 has no long-range dispersion forces, so any speed that rests on contacts between neutral layers, chains or molecules is unsure."], "caution": "Some of these results are doubtful; see the notes after them.", "structure": {"cell": {"a": 3.877, "c": 6.884}, "sites": [["Hf", "1a", 0, 0, 0], ["Te", "2d", "1/3", "2/3", 0.259]], "relaxed_in": "AM05", "starting_structure": "a calculated one from the Materials Project"}, "values": {"longitudinal_sound_speed_of_a_polycrystal_in_km/s": 2.15, "shear_sound_speed_of_a_polycrystal_in_km/s": 1.41, "Debye_mean_of_the_sound_speeds_in_km/s": 1.43, "highest_sound_speed_in_any_direction_in_km/s": 2.91, "lowest_sound_speed_in_any_direction_in_km/s": 1.07, "acoustic_impedance_of_a_polycrystal_in_MRayl": 17.3, "Debye_temperature_from_the_elastic_constants_in_K": 137, "least_lattice_thermal_conductivity_at_300_K_by_Cahill's_model_in_W/(m_K)": 0.28, "lattice_thermal_conductivity_at_300_K_by_Slack's_formula_in_W/(m_K)": null}, "notes_on_the_results": {"notes": ["Sound, from the elastic constants by VASP's AM05: in a polycrystal 2.15 km/s lengthwise and 1.41 in shear, from a bulk modulus of 15.9 GPa, a shear modulus of 15.9 GPa and a density of 8.03 g/cm³. Its acoustic impedance is 17.3 MRayl.", "The three waves' speeds in km/s are 2.90, 1.91 and 1.07 along a; 1.39, 1.09 and 1.09 along c. Over all directions they range from 1.07 to 2.91.", "Debye temperature: 137 K, from a mean speed of 1.43 km/s, which is over the single crystal's directions and weights the slowest waves most.", "Cahill's model gives 0.28 W/(m K) at 300 K for the conductivity that its lattice would have as a glass, which is roughly the least that it could have.", "In AM05 it is a metal, whose electrons carry and scatter heat, so Slack's estimate is left out.", "A strain moves atoms by up to 0.06 Å, so a constant may depend on the strain's size."]}, "run_times": {"this_calculation": ["The learned potential PET-OMat, finite-difference Hessian to precondition DFT's relaxation, 5 runs (3 atoms): 8 to 9 s each on 4 vCPUs (AMD EPYC), summing to 42 s.", "VASP, AM05 relaxation in a fixed cell for the elastic constants, 5 runs (3 atoms, 3,971 k-points): from 1.8 min (2 steps) to 8.5 min (3 steps) on 16 vCPUs, summing to 27 min.", "VASP, AM05 single point for the elastic constants (3 atoms, 3,971 k-points): 72 s on 16 vCPUs (AMD EPYC).", "Together these used 7.7 vCPU-hours."]}}